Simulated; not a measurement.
{"material": "amorphous SiO₂/largely crystalline HfO₂ with an oxide layer of 75% C and 25% Ag", "family": "dipole layers between amorphous silica and largely crystalline hafnia", "design": {"dopant": "C", "codopant": "Ag", "share": 25}, "added_cations_1e14_per_cm2": {"Ag": 1.81, "C": 5.44}, "method": "Learned potentials made this structure. NEP89 quenched the two films, and PET-MAD relaxed them, and then, with every mass set to 25 u, melted the middle of the stack at 5000 K, held it at 3200 K for 4.5 ps, cooled it to 1400 K in 9 ps and then to 100 K, and relaxed it. r²SCAN at 500 eV (PAW, Γ point, dipole correction) then relaxed it for up to 12 steps, towards 0.12 eV/Å. Atoms tagged 0 stayed where the potentials put them, and those tagged 2 moved as one body. The undoped stacks' and crystalline oxides' values were calculated beforehand in the DFT code, with the same PAW files. A threshold shift is the vacuum step of a blank, which is the same stack with a layer of HfO₂, less this stack's. In trials with C alone, no chain of bonds joined the silica to the hafnia in 12 of 16 cells. The shift of such a cell is that of two separate faces with the oxide between them, and not of a bonded gate stack. About half of the carbon was free CO₂.", "check_against_measurements": "This method missed its check: for six elements, differences between mean shifts were 0.32 V off, where 0.25 was allowed and predicting no change gives 0.44. That supports a large change's direction, and not its size. The other quantities are unchecked. No measured shift was compared for Ag. No measured shift was compared for C.", "limits": "There is no silicon channel, gate metal or fixed charge, and the layer was put at the interface by hand. The potentials have no explicit long-range electrostatics. PET-MAD's energies favour large dipoles more than r²SCAN's do, so it probably exaggerates differences between layers. The slab's free faces can set its gap. The melt's height is fixed by an assumed volume for each oxide, which the added thickness mostly repeats.", "note": "This is one small glass. Its step scatters from glass to glass by 0.6 to 1.2 V, depending on the layer, so only the mean of many is a prediction. A state's shares are as the DFT code divides it among the atoms, and another division would give other shares.", "zero_of_the_shifts": "The blank only adds HfO₂ to HfO₂, which should shift nothing, yet its vacuum step lies 0.26 ± 0.05 V from that of the stack with no layer, for an unknown cause. So the zero of these shifts is unsure by about that much, and those from the blank were mostly more negative than the measured ones.", "threshold_shift_of_all_cells_V": {"mean": -0.97, "standard_error": 0.121, "cells": 117, "mean_from_the_stack_with_no_layer": -0.696}, "r2SCAN": {"vacuum_step_hafnia_less_silica_eV": -0.414, "slab_gap_eV": 2.767, "highest_filled_state_shares": {"O": 0.79, "Si": 0.0, "Hf": 0.01, "C": 0.02, "Ag": 0.18}, "lowest_empty_state_shares": {"O": 0.54, "Si": 0.07, "Hf": 0.04, "C": 0.07, "Ag": 0.28}, "threshold_shift_V": -1.585, "largest_force_left_eV_per_angstrom": 2.455, "dopants": {"Ag": {"effective_coordination_number": 3.22, "oxygen_bond_angstrom": 2.319, "share_of_its_oxygens_on_Si": 0.0, "share_of_its_oxygens_on_Hf": 0.43}, "C": {"effective_coordination_number": 2.28, "oxygen_bond_angstrom": 1.205, "share_of_its_oxygens_on_Si": 0.0, "share_of_its_oxygens_on_Hf": 0.36}}, "Si_O_Si_bridges": 48, "oxygens_on_one_Si": 0, "O_O_bonds": 0}, "HSE06_on_that_structure": {"vacuum_step_hafnia_less_silica_eV": -0.441, "slab_gap_eV": 3.919}, "structure_from_the_learned_potentials": {"cell_angstrom": [10.5, 10.5, 30.0], "elements": "O O O O Si O O Si O O O Si O O Si O O Si O O O O O O O O O O Si O Si O Si O O Si O Si O O O O Si O Si O O Si O O Si Si Si O O Si O O O O O Si Si O Si Si O Si Si Si O O O O O O O O O O O Hf Hf O Hf Hf O O O O O O O O O O O O O Hf O Hf O Hf O O O Hf O O O O Hf O O O O O Hf O Hf O Hf Hf Hf Hf Hf Hf Hf Hf O O O Hf Hf O O Hf O O O Hf O Hf O O O C O C O O O C C O O Ag O C O O C Ag O", "tags": "101111010100111100110011010010011000100010010101010101110000000101001001112111112221212111222121222222121211122211112212112111112122122222221112111111111111111111111", "positions_angstrom": [[1.307, 1.92, 10.026], [8.316, 8.392, 5.514], [4.824, 3.95, 11.779], [1.208, 0.39, 12.231], [1.43, 1.927, 11.642], [8.745, 4.711, 12.275], [6.318, 6.711, 5.335], [4.426, 2.374, 11.652], [1.421, 1.264, 5.589], [6.606, 0.588, 10.206], [6.534, 1.057, 6.014], [5.37, 5.598, 6.027], [4.533, 9.401, 10.426], [4.382, 5.064, 9.577], [8.533, 8.86, 11.585], [0.191, 2.837, 12.193], [9.181, 1.003, 5.655], [1.27, 0.757, 8.886], [7.746, 10.107, 12.314], [8.164, 2.14, 11.8], [0.269, 9.429, 5.79], [5.67, 9.144, 5.822], [8.105, 7.421, 12.223], [3.28, 7.429, 9.219], [2.613, 5.385, 7.63], [6.638, 5.616, 10.994], [7.86, 4.992, 8.191], [8.038, 2.604, 7.372], [5.049, 5.37, 11.011], [3.978, 0.631, 5.79], [2.709, 4.539, 6.246], [9.1, 6.17, 10.145], [3.651, 8.043, 10.684], [3.137, 3.019, 6.543], [5.168, 0.045, 8.087], [8.206, 8.943, 8.414], [1.136, 9.892, 9.75], [0.126, 0.5, 6.172], [1.202, 4.577, 5.653], [2.591, 0.856, 7.959], [2.885, 2.346, 12.221], [9.595, 8.329, 7.835], [6.825, 8.054, 6.096], [4.383, 6.809, 11.504], [2.78, 1.459, 6.458], [4.284, 1.593, 10.206], [8.992, 4.563, 5.852], [8.134, 5.993, 11.452], [10.44, 6.802, 5.861], [5.644, 1.532, 12.419], [10.389, 5.257, 6.334], [1.078, 9.498, 11.323], [3.793, 6.082, 8.471], [10.147, 8.927, 11.771], [9.411, 3.618, 9.972], [7.042, 0.973, 11.717], [3.939, 5.173, 5.358], [8.042, 10.459, 7.848], [7.034, 8.044, 7.725], [0.086, 0.824, 7.785], [4.993, 6.322, 7.427], [9.786, 8.22, 6.22], [7.77, 4.099, 6.842], [8.173, 8.886, 10.013], [9.235, 4.966, 9.061], [5.1, 0.257, 9.68], [6.305, 4.276, 6.183], [5.329, 0.082, 6.464], [9.248, 3.324, 11.563], [7.97, 1.132, 6.737], [10.423, 5.112, 7.969], [2.32, 8.479, 11.542], [4.634, 7.052, 20.882], [9.853, 3.442, 20.922], [5.729, 7.046, 24.611], [9.867, 7.0, 21.028], [2.241, 8.891, 19.002], [7.132, 3.564, 20.778], [4.618, 0.048, 21.053], [2.204, 5.154, 18.952], [8.492, 1.794, 22.848], [1.772, 8.791, 24.237], [4.358, 0.042, 23.138], [4.626, 3.517, 21.041], [9.605, 3.544, 23.138], [5.994, 5.319, 20.521], [5.77, 5.289, 22.655], [9.898, 5.313, 19.046], [9.531, 0.435, 17.455], [7.413, 8.705, 18.896], [8.171, 7.04, 24.663], [2.919, 0.042, 24.662], [3.243, 5.293, 22.849], [3.692, 7.099, 17.147], [0.478, 7.044, 24.609], [1.917, 3.516, 20.857], [5.729, 3.542, 24.613], [0.521, 8.79, 22.652], [2.919, 3.542, 24.665], [1.771, 5.292, 24.237], [8.17, 0.041, 24.661], [7.024, 8.791, 24.238], [1.892, 0.063, 20.882], [1.772, 1.79, 24.237], [1.868, 7.009, 20.641], [0.52, 5.293, 22.651], [9.857, 0.186, 20.833], [0.851, 8.754, 20.496], [7.177, 7.047, 20.816], [3.242, 1.793, 22.849], [8.494, 8.791, 22.848], [8.491, 5.293, 22.847], [8.636, 7.006, 19.406], [7.67, 1.764, 19.07], [10.217, 2.223, 18.598], [9.903, 8.69, 19.095], [8.17, 3.544, 24.665], [5.77, 1.784, 22.655], [3.377, 6.934, 19.021], [0.519, 1.783, 22.653], [3.404, 3.509, 19.436], [7.12, 10.467, 20.758], [7.022, 1.79, 24.239], [5.991, 8.748, 20.522], [3.381, 0.046, 19.463], [0.814, 5.288, 20.49], [0.823, 1.805, 20.518], [8.562, 3.64, 19.342], [4.357, 3.543, 23.141], [6.102, 1.769, 20.526], [2.919, 7.042, 24.663], [5.77, 8.79, 22.655], [2.255, 1.759, 19.014], [9.608, 0.043, 23.136], [7.022, 5.292, 24.239], [3.242, 8.792, 22.848], [0.479, 3.544, 24.607], [4.357, 7.044, 23.138], [5.73, 0.043, 24.611], [0.478, 0.042, 24.609], [3.199, 9.456, 15.245], [8.562, 10.352, 19.294], [9.392, 8.435, 15.125], [9.608, 7.043, 23.136], [1.848, 7.618, 14.814], [6.248, 5.721, 15.29], [0.29, 1.973, 16.444], [5.217, 5.224, 15.065], [7.424, 5.323, 18.993], [9.084, 7.745, 15.994], [9.569, 4.626, 15.16], [8.382, 3.655, 16.895], [4.679, 5.144, 19.037], [2.545, 8.504, 15.065], [10.195, 1.522, 17.452], [8.754, 7.035, 16.857], [4.741, 9.012, 18.996], [0.536, 0.938, 14.551], [6.406, 10.335, 16.007], [6.05, 0.93, 15.819], [4.738, 1.787, 19.053], [5.711, 2.014, 15.62], [8.994, 4.148, 16.033], [5.367, 8.337, 16.87], [4.214, 4.715, 14.8]]}, "structure_after_r2SCAN": {"cell_angstrom": [10.5, 10.5, 30.0], "elements": "O O O O Si O O Si O O O Si O O Si O O Si O O O O O O O O O O Si O Si O Si O O Si O Si O O O O Si O Si O O Si O O Si Si Si O O Si O O O O O Si Si O Si Si O Si Si Si O O O O O O O O O O O Hf Hf O Hf Hf O O O O O O O O O O O O O Hf O Hf O Hf O O O Hf O O O O Hf O O O O O Hf O Hf O Hf Hf Hf Hf Hf Hf Hf Hf O O O Hf Hf O O Hf O O O Hf O Hf O O O C O C O O O C C O O Ag O C O O C Ag O", "tags": "101111010100111100110011010010011000100010010101010101110000000101001001112111112221212111222121222222121211122211112212112111112122122222221112111111111111111111111", "positions_angstrom": [[1.323, 1.921, 10.011], [8.316, 8.392, 5.514], [4.845, 3.964, 11.792], [1.283, 0.363, 12.142], [1.446, 1.906, 11.64], [8.732, 4.683, 12.262], [6.318, 6.711, 5.335], [4.441, 2.384, 11.657], [1.421, 1.264, 5.589], [6.62, 0.592, 10.195], [6.534, 1.057, 6.014], [5.37, 5.598, 6.027], [4.536, 9.415, 10.422], [4.388, 5.068, 9.577], [8.54, 8.852, 11.571], [0.211, 2.836, 12.149], [9.181, 1.003, 5.655], [1.27, 0.757, 8.886], [7.733, 10.083, 12.297], [8.186, 2.117, 11.772], [0.269, 9.429, 5.79], [5.67, 9.144, 5.822], [8.132, 7.41, 12.228], [3.307, 7.441, 9.195], [2.613, 5.385, 7.63], [6.654, 5.622, 10.964], [7.86, 4.992, 8.191], [8.038, 2.604, 7.372], [5.064, 5.377, 11.011], [3.978, 0.631, 5.79], [2.709, 4.539, 6.246], [9.113, 6.166, 10.144], [3.663, 8.048, 10.671], [3.137, 3.019, 6.543], [5.168, 0.045, 8.087], [8.206, 8.943, 8.414], [1.146, 9.866, 9.694], [0.126, 0.5, 6.172], [1.202, 4.577, 5.653], [2.591, 0.856, 7.959], [2.902, 2.362, 12.205], [9.595, 8.329, 7.835], [6.825, 8.054, 6.096], [4.408, 6.821, 11.485], [2.78, 1.459, 6.458], [4.314, 1.614, 10.199], [8.992, 4.563, 5.852], [8.148, 5.983, 11.452], [10.44, 6.802, 5.861], [5.666, 1.539, 12.413], [10.389, 5.257, 6.334], [1.095, 9.488, 11.28], [3.793, 6.082, 8.471], [10.149, 8.926, 11.683], [9.394, 3.613, 9.954], [7.055, 0.964, 11.711], [3.939, 5.173, 5.358], [8.042, 10.459, 7.848], [7.034, 8.044, 7.725], [0.086, 0.824, 7.785], [4.993, 6.322, 7.427], [9.786, 8.22, 6.22], [7.77, 4.099, 6.842], [8.144, 8.866, 10.004], [9.235, 4.966, 9.061], [5.111, 0.267, 9.683], [6.305, 4.276, 6.183], [5.329, 0.082, 6.464], [9.267, 3.303, 11.55], [7.97, 1.132, 6.737], [10.423, 5.112, 7.969], [2.311, 8.441, 11.484], [4.768, 7.48, 20.027], [10.022, 3.923, 20.043], [5.886, 7.488, 23.705], [10.028, 7.448, 20.118], [2.371, 9.283, 18.154], [7.294, 4.005, 19.859], [4.773, 0.498, 20.115], [2.367, 5.653, 18.111], [8.649, 2.237, 21.942], [1.929, 9.234, 23.331], [4.515, 0.485, 22.232], [4.786, 3.982, 20.092], [9.762, 3.987, 22.232], [6.16, 5.749, 19.596], [5.927, 5.731, 21.749], [10.06, 5.766, 18.17], [9.888, 0.917, 16.711], [7.548, 9.143, 17.952], [8.328, 7.483, 23.757], [3.076, 0.484, 23.755], [3.4, 5.735, 21.943], [3.703, 7.77, 16.295], [0.635, 7.486, 23.703], [2.095, 3.96, 19.941], [5.886, 3.984, 23.706], [0.678, 9.233, 21.746], [3.076, 3.984, 23.759], [1.928, 5.734, 23.331], [8.327, 0.484, 23.755], [7.181, 9.233, 23.332], [2.068, 0.508, 19.943], [1.929, 2.232, 23.331], [2.038, 7.47, 19.83], [0.677, 5.735, 21.745], [10.026, 0.611, 19.917], [0.963, 9.225, 19.619], [7.322, 7.488, 19.886], [3.399, 2.236, 21.942], [8.651, 9.234, 21.942], [8.648, 5.736, 21.941], [8.796, 7.435, 18.482], [7.834, 2.212, 18.14], [10.417, 2.781, 17.796], [10.032, 9.129, 18.209], [8.327, 3.986, 23.758], [5.927, 2.226, 21.749], [3.485, 7.429, 18.353], [0.676, 2.226, 21.747], [3.555, 3.974, 18.499], [7.286, 10.906, 19.838], [7.179, 2.233, 23.333], [6.16, 9.194, 19.642], [3.539, 0.477, 18.516], [0.954, 5.723, 19.613], [0.998, 2.259, 19.631], [8.742, 4.084, 18.435], [4.514, 3.986, 22.235], [6.262, 2.214, 19.603], [3.076, 7.484, 23.756], [5.927, 9.232, 21.748], [2.436, 2.208, 18.112], [9.765, 0.485, 22.23], [7.179, 5.734, 23.333], [3.399, 9.234, 21.942], [0.636, 3.986, 23.701], [4.514, 7.486, 22.232], [5.887, 0.486, 23.704], [0.635, 0.485, 23.703], [3.386, 9.732, 15.221], [8.716, 10.792, 18.372], [9.732, 9.222, 14.578], [9.765, 7.485, 22.23], [1.833, 8.085, 15.063], [5.961, 6.1, 15.234], [0.723, 2.41, 15.723], [4.981, 5.461, 15.234], [7.578, 5.755, 18.062], [9.495, 8.364, 15.306], [10.476, 5.225, 14.588], [8.892, 4.244, 15.993], [4.827, 5.684, 18.089], [2.947, 8.539, 15.44], [10.529, 2.03, 16.674], [9.145, 7.502, 16.016], [4.848, 9.344, 18.151], [1.706, 0.47, 14.911], [6.821, 11.118, 15.691], [6.532, 1.736, 15.517], [4.919, 2.231, 18.121], [6.264, 2.84, 15.306], [9.72, 4.736, 15.305], [5.863, 8.558, 16.227], [4.017, 4.821, 15.196]]}, "run_times": ["melt and quench of 2 cells with the learned potential PET-MAD, 64 runs (165 atoms): 2,186 to 5,695 s each on 4 vCPUs (AMD EPYC, Intel Xeon).", "r²SCAN relaxation, 126 runs (165 atoms): 220 to 1,682 s each on 16 vCPUs (AMD EPYC, Intel Xeon).", "HSE06 single point, 4 runs (165 atoms): 579 to 944 s each on 16 vCPUs (AMD EPYC, Intel Xeon)."]}